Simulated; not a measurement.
{"formula": "LaC6N9", "space_group": "Cmcm", "property": "lattice thermal conductivity", "of": {"temperature_K": 600}, "method": {"name": "the phonons' Boltzmann equation with three-phonon, four-phonon and isotope scattering, and wave-like tunnelling between branches, on forces from r²SCAN", "program": "The DFT code, phono3py 4.13 and FourPhonon 1.3, with our own scripts for the force constants", "known_error": "In our tests near 300 K, some in PBEsol, crystals that were too anharmonic for this method or had imaginary modes came out at 0.3 to 4 times the measured value."}, "notes": ["The crystal is taken as perfectly ordered, and any mixing of its elements on one kind of site, as in a solid solution, would usually lower the conductivity, and greatly if their masses differ widely.", "An element's sites are numbered in the order in which the structure lists them.", "Wavevectors q are in the reciprocal axes of the conventional cell.", "The remaining notes are on the crystal's structure and ground state.", "The gap in r²SCAN is typically 20 to 30% too narrow, by our tests."], "caution": "Some of these results are doubtful; see the notes after them.", "values": {"conductivity_W_per_m_K": null}, "structure": {"cell": {"a": 7.965, "b": 11.714, "c": 10.372}, "sites": [["La", "4c", 0, 0.2131, 0.25], ["C", "8g", 0.1408, 0.9137, 0.25], ["C", "16h", 0.1418, 0.3556, 0.5497], ["N", "4c", 0, 0.9696, 0.25], ["N", "8f", 0, 0.3412, 0.0098], ["N", "8g", 0.2284, 0.3692, 0.25], ["N", "16h", 0.225, 0.1349, 0.0949]], "relaxed_in": "r²SCAN", "starting_structure": "a calculated one from the Materials Project"}, "ground_state": {"method": "r²SCAN", "program": "dft", "energy_above_hull_meV_per_atom": 279, "magnetic_order": "none"}, "notes_on_the_results": {"notes": ["The conductivity isn't settled, since the calculation gives its phonons a mean width of 56.2% of their frequencies, counting none as over 100%, which is too wide for the method, whose limit is 8%. That width may be the method's error, since the crystal has stiff bonds, with phonons up to 2337 cm⁻¹, and where such bonds swing, as in a molecular ion, this method can overstate four-phonon scattering. Without four-phonon scattering, whose calculated rates are unsure once they are so high, the mean width would be 5.2%. The fitted force constants give no imaginary phonon.", "The solution itself came to 0.97 W/(m K), as a mean over directions. That and the figures below may be far off, and count as no values. In our tests, crystals that were too anharmonic mostly came out at 0.4 to 0.9 times their measured conductivities, but CuI at 4 times. The force constants were fitted to the forces in 46 randomly displaced supercells, with Born charges found by perturbation theory with r²SCAN.", "By direction, the solution came to 2.09 W/(m K) along a, 0.35 along b and 0.46 along c.", "The heat capacity is 2.17 MJ/(m³ K). In displacements as large as classical thermal motion's, the cubic forces are 22% of the harmonic ones. The strongest bonds set that figure, which says little of a loosely held atom. Over all the modes, most of which carry little heat, the phonons' widths are on average 56.2% of their frequencies, and would be 5.2% without four-phonon scattering. Four-phonon collisions make 73% of the scattering of those that carry the heat.", "Half of the heat is carried by phonons below 36 cm⁻¹, and nine tenths below 129, in a spectrum that reaches 2337 and whose widest gap runs from 1396 to 2219. Half is carried by free paths of over 1.7 nm, in modes that hold 0.42% of the heat capacity. Half is carried by phonons that are faster than 2.2 km/s, and half by those that live longer than 0.77 ps. These medians follow whichever modes still carry the heat, so more scattering can raise them. Those figures are of the mean over directions. In the worst one, half of the heat is carried by modes that hold 0.07% of the heat capacity, and the carriers' velocities have a median component that way of 1.7 km/s, and their lifetimes a median of 1.2 ps. In the best, those are 0.65%, 2.0 km/s and 0.18 ps.", "By frequency, in steps of 20 cm⁻¹ from zero, the shares of the heat are 11, 49, 13, 7, 3, 5, 3, 2, 1 and 1%, with 5% above 200. By branch, counted from the lowest at each wavevector, the first 6 carry 29, 28, 12, 4, 6 and 1%, and the other 90 together 20%.", "These are the 8 modes with the largest shares of the heat on this mesh of 150 wavevectors, each with its number of equivalent wavevectors, its frequency, speed and lifetime, and their joint share: branch 2 at q = (0, 1/3, 1/5), ×4, 28 cm⁻¹, 2.3 km/s, 3.1 ps, 7.2%; branch 2 at q = (0, 1/3, 0), ×2, 22 cm⁻¹, 2.2 km/s, 3.7 ps, 5.1%; branch 1 at q = (0, 1/3, 0), ×2, 15 cm⁻¹, 1.6 km/s, 6.2 ps, 4.4%; branch 1 at q = (0, 0, 1/5), ×2, 12 cm⁻¹, 1.8 km/s, 7.1 ps, 4.1%; branch 3 at q = (0, 1/3, 0), ×2, 36 cm⁻¹, 3.5 km/s, 1.1 ps, 3.9%; branch 1 at q = (0, 1/3, 1/5), ×4, 25 cm⁻¹, 2.5 km/s, 1.2 ps, 3.5%; branch 1 at q = (1/5, 0, 1/5), ×4, 23 cm⁻¹, 2.4 km/s, 1.4 ps, 3.2%; branch 2 at q = (0, 0, 1/5), ×2, 18 cm⁻¹, 2.7 km/s, 2.4 ps, 3.0%. The modes nearest Γ also stand for the longer waves that the mesh misses, so their shares, and those of the lowest frequencies, depend on the mesh. The four-phonon rates are sampled at random, so the lifetime and share of a mode that is scattered mostly that way can be far off.", "It would be 47% higher without four-phonon scattering, the same with one isotope of each element, and the same by relaxation times. Tunnelling between modes gives 91% of it, or 0.88 W/(m K), which is left out of the shares of the heat above. In grains of 100 nm, whose walls scatter every phonon, it is 0.96 W/(m K), or 99% as much. That includes 0.88 W/(m K) of tunnelling, which was calculated again with the walls' scattering added to the modes' widths. Of the heat in those grains, tunnelling aside, half is carried below 36 cm⁻¹ and nine tenths below 130, and the lowest three branches carry 68%. With tunnelling, the conductivity within such a grain is 2.09 W/(m K) along a, 0.35 along b and 0.46 along c. Tunnelling isn't calculated again for the mean values without four-phonon scattering and with one isotope of each element, but is held at 0.88 W/(m K).", "By the fitted force constants, the lowest optical mode at Γ is 49 cm⁻¹, moving the atoms mostly along b, with 64% of its kinetic energy on La, 26% on N (11% on N3) and 10% on C; and the lowest mode of the waves that double the cell, at q = (0, 0, 1/2), is 29 cm⁻¹, moving the atoms mostly along b, with 44% of its kinetic energy on La, 36% on N (16% on N4) and 19% on C (12% on C2). Under 40 cm⁻¹ the fit can be off by tens of cm⁻¹, and can hide a weak instability. A mode can be low because its atoms are heavy, so these shares needn't show which atom is held most loosely.", "At 600 K its phonons are strongly damped. Heat then also shifts their frequencies, which is left out, and can change the value by a third or more. The widths and the four-phonon share may be too high, and the conductivity too low, since the crystal has stiff bonds, with phonons up to 2337 cm⁻¹, and where such bonds swing, as in a molecular ion, this method can overstate four-phonon scattering.", "A separate calculation of its harmonic spectrum, by frozen waves, found no imaginary mode at its own wavevectors."]}, "run_times": {"this_property": ["Drawing of randomly displaced supercells: 2 s on 4 vCPUs (AMD EPYC).", "r²SCAN single point, 48 runs: from 9 s (96 atoms, 2 k-points) to 31 s (160 atoms, 4 k-points) on 16 vCPUs (AMD EPYC), summing to 12 min.", "r²SCAN single point, 2 runs (96 atoms, 1 k-point): 14 to 15 s each on 4 vCPUs (AMD EPYC).", "r²SCAN DFPT permittivity and Born charges with their ground state (32 atoms, 24 k-points, further k-points of its own for the field's response): 17 s on 16 vCPUs (AMD EPYC).", "phono3py and FourPhonon, phonon Boltzmann transport with three-phonon scattering and randomly sampled four-phonon processes, after a fit of force constants to given forces (32 atoms, 150 three-phonon q-points): 17 min on 16 vCPUs (AMD EPYC).", "Together these used 7.9 vCPU-hours."]}}